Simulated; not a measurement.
{"formula": "Cd2OS", "space_group": "Cmc2_1", "property": "phonon spectrum", "method": {"name": "harmonic phonons by finite displacements in r²SCAN", "program": "The DFT code for the forces and phonopy 4.13 for the dynamical matrices, with our own scripts for the force constants, their interpolation and the sums", "known_error": "In our tests of r²SCAN on insulators without moments, the highest optical frequency at Γ, without any longitudinal shift, was typically 1.3% from the measured one (91 crystals) and the entropy at 298 K 1.2% (62), with nine in ten within about 6 and 4%, but one soft polar mode was 30% too low. Those tests had phonopy's usual interpolation, and not this one, which hasn't been tested against measurement. It's least sure for the softest sound waves, which it can make too stiff or too soft, and so for the displacements, above all in layers, chains or molecules."}, "notes": ["The force constants are from frozen waves at 6 distinct wavevectors, on a superlattice that is at least 7 Å across.", "The LO–TO splitting is from Born charges and ε∞ found by perturbation theory with r²SCAN.", "The optical frequencies at Γ are without the shift of the longitudinal modes.", "On a superlattice under 10 Å across the displacements may be off by 5% or more, since it has few of the long waves on which they rest.", "The sums over the modes are given whether or not the crystal survives to each temperature, and leave out anharmonicity and thermal expansion.", "An instability between the calculated wavevectors could be missed, as could a weak one to a uniform strain.", "The Debye temperature is that of a Debye spectrum with the same mean frequency, and can lie far from the usual one, which rests on the sound waves.", "Wavevectors q are in the reciprocal axes of the conventional cell. After ≡ comes the shortest equivalent one.", "The remaining notes are on the crystal's structure and ground state.", "The gap of an oxide of Zn, Cd, In or tetravalent Sn in r²SCAN is often half the real one."], "caution": "The crystal's structure or ground state is in some doubt; see the notes after the results.", "values": {"has_imaginary_modes": false, "highest_frequency_cm-1": 513, "optical_frequencies_at_gamma_cm-1": [46, 50, 55, 72, 76, 95, 128, 144, 165, 190, 198, 200, 211, 252, 257, 296, 301, 386, 412, 465, 466], "highest_longitudinal_frequency_at_gamma_cm-1": 512, "frequencies_at_zone_boundary_cm-1": {"q = (1, 0, 0) ≡ (0, 1, 0)": [25, 36, 43, 47, 55, 65, 80, 100, 106, 110, 118, 166, 185, 186, 201, 237, 261, 278, 292, 308, 388, 422, 476, 513], "q = (0, 0, 1/2)": [34, 34, 38, 38, 59, 59, 69, 69, 102, 102, 158, 158, 197, 197, 216, 216, 268, 268, 297, 297, 415, 415, 472, 472], "q = (1, 0, 1/2) ≡ (0, 1, 1/2)": [40, 40, 48, 48, 59, 59, 70, 70, 120, 120, 148, 148, 187, 187, 213, 213, 276, 276, 300, 300, 410, 410, 488, 488], "q = (1/2, 1/2, 1/2)": [41, 41, 65, 65, 81, 81, 89, 89, 110, 110, 169, 169, 189, 189, 231, 231, 294, 294, 373, 373, 396, 396, 463, 463], "q = (1/2, 1/2, 0)": [64, 64, 74, 75, 77, 86, 87, 95, 95, 108, 152, 171, 185, 186, 235, 235, 294, 301, 370, 380, 384, 405, 461, 464]}, "dispersion_cm-1": {"(ζ, 0, 0)": {"ζ = 0": [0, 0, 0, 46, 50, 55, 72, 76, 95, 128, 144, 165, 198, 200, 211, 231, 252, 257, 296, 366, 386, 412, 465, 466], "ζ = 1/4*": [37, 44, 63, 73, 80, 81, 89, 97, 105, 107, 127, 162, 198, 198, 236, 245, 256, 273, 333, 375, 382, 407, 463, 464], "ζ = 1/2*": [62, 67, 73, 75, 76, 83, 88, 93, 103, 104, 152, 171, 185, 188, 235, 235, 295, 301, 369, 380, 384, 405, 461, 463], "ζ = 3/4*": [49, 56, 58, 71, 74, 83, 90, 93, 114, 115, 134, 162, 199, 206, 239, 242, 254, 265, 334, 352, 383, 414, 467, 479], "ζ = 1": [25, 36, 43, 47, 55, 65, 80, 100, 106, 110, 118, 166, 185, 186, 201, 237, 261, 278, 292, 308, 388, 422, 476, 513]}, "(0, ζ, 0)": {"ζ = 0": [0, 0, 0, 46, 50, 55, 73, 76, 95, 130, 144, 168, 190, 198, 200, 238, 252, 280, 296, 301, 386, 424, 465, 512], "ζ = 1/4*": [6, 12, 29, 50, 52, 53, 71, 75, 96, 128, 142, 168, 189, 198, 198, 238, 254, 279, 294, 303, 387, 424, 466, 512], "ζ = 1/2*": [13, 24, 48, 52, 54, 65, 67, 72, 100, 123, 136, 168, 187, 194, 200, 238, 256, 279, 293, 305, 387, 423, 470, 512], "ζ = 3/4*": [20, 35, 41, 54, 54, 68, 74, 86, 103, 117, 126, 167, 185, 189, 201, 237, 260, 278, 292, 307, 388, 423, 475, 513], "ζ = 1": [25, 36, 43, 47, 55, 65, 80, 100, 106, 110, 118, 166, 185, 186, 201, 237, 261, 278, 292, 308, 388, 422, 476, 513]}, "(0, 0, ζ)": {"ζ = 0": [0, 0, 0, 46, 50, 55, 72, 76, 95, 128, 144, 165, 190, 200, 211, 228, 257, 275, 296, 301, 412, 426, 466, 476], "ζ = 1/8*": [11, 12, 28, 45, 49, 57, 69, 76, 91, 127, 147, 165, 191, 199, 211, 227, 258, 275, 296, 300, 412, 425, 467, 476], "ζ = 1/4*": [22, 23, 43, 47, 55, 61, 62, 74, 82, 124, 152, 163, 193, 199, 211, 224, 261, 273, 296, 299, 412, 422, 468, 475], "ζ = 3/8*": [29, 32, 39, 43, 57, 65, 66, 72, 84, 116, 156, 160, 195, 198, 213, 220, 265, 271, 296, 298, 413, 418, 470, 474], "ζ = 1/2": [34, 34, 38, 38, 59, 59, 69, 69, 102, 102, 158, 158, 197, 197, 216, 216, 268, 268, 297, 297, 415, 415, 472, 472]}}, "density_of_states": {"bin_width_cm-1": 40, "percent_of_modes": [4, 21, 16, 6, 9, 10, 7, 5, 3, 6, 5, 7, 1]}, "mean_frequency_cm-1": 203, "mean_frequency_by_element_cm-1": {"Cd": 107, "O": 380, "S": 219}, "debye_temperature_of_the_mean_frequency_K": 390, "widest_gap_cm-1": 34, "branch_groups": [{"branches": 12, "range_cm-1": [0, 172], "kinetic_energy_percent": {"Cd": 90}}, {"branches": 10, "range_cm-1": [184, 426], "kinetic_energy_percent": {"S": 52, "O": 37, "Cd": 11}}, {"branches": 2, "range_cm-1": [460, 513], "kinetic_energy_percent": {"O": 94}}], "zero_point_energy_meV_per_atom": 37.8, "vibrational_free_energy_meV_per_atom": {"50 K": 37, "100 K": 32, "200 K": 12, "298 K": -18, "600 K": -151, "1000 K": -387}, "vibrational_entropy_J_per_K_mol_atoms": {"50 K": 5.3, "100 K": 13.0, "200 K": 25.0, "298 K": 33.5, "600 K": 50.0, "1000 K": 62.5}, "isochoric_heat_capacity_J_per_K_mol_atoms": {"50 K": 8.1, "100 K": 14.2, "200 K": 20.2, "298 K": 22.4, "600 K": 24.3, "1000 K": 24.7}, "isochoric_specific_heat_at_298_K_J_per_g_K": 0.329, "mean_on_site_force_constant_N_per_m": {"Cd": 110, "O": 146, "S": 99}, "rms_displacement_along_one_axis_at_298_K_Å": {"Cd": 0.124, "O": 0.117, "S": 0.121}, "rms_displacement_along_one_axis_at_0_K_Å": {"Cd": 0.044, "O": 0.06, "S": 0.055}, "rms_displacement_by_axis_at_298_K_Å": {"Cd": {"a": 0.119, "b": 0.116, "c": 0.135}, "O": {"a": 0.123, "b": 0.107, "c": 0.12}, "S": {"a": 0.108, "b": 0.117, "c": 0.136}}}, "structure": {"cell": {"a": 3.66, "b": 13.643, "c": 6.087}, "sites": [["Cd", "4a", 0, 0.0644, 0], ["Cd", "4a", 0, 0.3306, 0.0594], ["O", "4a", 0, 0.0795, 0.6419], ["S", "4a", 0, 0.3188, 0.6351]], "relaxed_in": "r²SCAN", "starting_structure": "a calculated one from the Open Quantum Materials Database"}, "ground_state": {"method": "r²SCAN", "program": "dft", "energy_above_hull_meV_per_atom": 94, "magnetic_order": "none"}, "notes_on_the_results": {"notes": ["For the interpolation, each force constant, apart from the dipoles' part, which is summed by Ewald's method, is shared among its pair's periodic images, with weights that fall as the seventh power of their distance, and the shares are then adjusted to meet Born and Huang's conditions of rotational invariance and zero stress. That leaves the modes at the superlattice's own wavevectors as they were calculated.", "The zone's boundary is listed only where a wave doubles the cell. The softest mode there has 79% of its kinetic energy on Cd, 11% on O and 10% on S, and moves the atoms mostly along a. O moves furthest.", "The dispersion's lines are in the reciprocal axes of the conventional cell, and run from Γ up to the wave that doubles the primitive cell. A point with * is interpolated, which is least sure for the lowest branches, and can make a real mode imaginary, or an imaginary one real. At ζ = 0 the longitudinal modes have their shift for that direction. On a superlattice under 10 Å across, a low mode with * can be off by half or more, as one was in our test of HfVGe.", "The remaining notes are on the crystal's structure and ground state.", "Another structure of this formula, one from Alexandria in space group I-42d, lies 22 meV per atom below the crystal."]}, "run_times": {"this_property": ["r²SCAN single point (8 atoms, 384 k-points): 19 s on 4 vCPUs (AMD EPYC).", "r²SCAN single point, 64 runs: from 13 s (8 atoms, 384 k-points) to 43 s (16 atoms, 192 k-points) on 16 vCPUs (AMD EPYC), summing to 26 min.", "r²SCAN DFPT permittivity and Born charges with their ground state (8 atoms, 240 k-points, further k-points of its own for the field's response): 61 s on 16 vCPUs (AMD EPYC).", "phonopy, phonon spectrum and thermal properties from given force constants (8 atoms): 2 s on 4 vCPUs (AMD EPYC).", "phonopy, phonon spectrum and thermal properties from given force constants (8 atoms): 8 s on 1 vCPU (Intel Xeon).", "phonopy, phonon density of states from given force constants (8 atoms): 3 s on 1 vCPU (Intel Xeon).", "phonopy, phonon dispersion from given force constants (8 atoms): 1 s on 1 vCPU (Intel Xeon).", "Together these used 7.3 vCPU-hours."]}}